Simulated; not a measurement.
{"formula": "Fr2VOF4·H2O", "space_group": "C2/c", "property": "band gap", "method": {"name": "HSE06, without phonons or spin–orbit coupling, but for the values that name the coupling", "program": "dft", "known_error": "In our tests on seven magnetic oxides of Ti or V, HSE06's gap was 0.9 to 2.2 eV wider than the measured one."}, "notes": ["Excitations within a partly filled d shell can absorb light far below this gap.", "That is with the moments along c, and is only an estimate, since a magnet's band edges may be other states in the two methods.", "Coordinates of k are in the reciprocal axes of the conventional cell.", "The remaining notes are on the crystal's structure and ground state.", "Nearly all the compounds of Fr from which the hull is built are copies of like elements' compounds, so a missing competing phase is likelier than usual.", "r²SCAN+U can choose the wrong magnetic order, or give one to a crystal that really has none.", "A U can give moments to a compound with one d electron that really has none, as it does the metal SrVO₃, and VO₂, whose ions really pair."], "caution": "The crystal's structure or ground state is in some doubt; see the notes after the results.", "values": {"band_gap_eV": 4.15, "gap_type": "direct", "valence_top_at": "zone-boundary point k = (0.5, 0.5, −0.5)", "conduction_bottom_at": "zone-boundary point k = (0.5, 0.5, −0.5)", "least_direct_gap_eV": 4.15, "band_gap_with_spin_orbit_eV": 4.15, "sizes_of_the_largest_moments_within_atomic_spheres_μB": {"V": 0.73}}, "structure": {"cell": {"a": 6.591, "b": 15.721, "c": 7.071, "beta": 92.72}, "sites": [["Fr", "4e", 0, 0.0532, 0.25], ["Fr", "4e", 0, 0.7531, 0.25], ["V", "4e", 0, 0.3715, 0.25], ["O", "4e", 0, 0.2682, 0.25], ["O", "4e", 0, 0.5156, 0.25], ["H", "8f", 0.0427, 0.449, 0.8585], ["F", "8f", 0.1662, 0.39, 0.0334], ["F", "8f", 0.2346, 0.3927, 0.4134]], "relaxed_in": "r²SCAN+U (U = 1 eV on V)", "starting_structure": "a guess, made by putting other elements into another crystal's structure, with its cell estimated from like compounds, by learned potentials and a fit to DFT's volumes"}, "ground_state": {"method": "r²SCAN+U", "program": "dft", "energy_above_hull_meV_per_atom": 0, "band_gap_eV": 2.33, "band_gap_with_spin_orbit_eV": 2.33, "magnetic_order": "ferromagnetic", "kind_of_order_is_decided_in_this_method": false}, "notes_on_the_results": {"notes": ["Both edges belong to the majority spin.", "The valence bands are as high at a point near k = (0.6, 0, −0.33), to within 0.01 eV.", "Spin–orbit coupling doesn't change the gap in r²SCAN+U on this structure, and so is taken not to change HSE06's.", "The remaining notes are on the crystal's structure and ground state.", "The magnetic order is undecided, since the lowest states are too close to rank with confidence.", "The gap depends on the order: in r²SCAN+U and on the same k-points, another state, with opposed spins and no net moment, has a gap that is 0.07 eV wider."]}, "run_times": {"this_property": ["HSE06 single point with band energies (22 atoms, 20 k-points, bands at 4 k-points, spin-polarised): 57 s on 32 vCPUs (Intel Xeon)."]}}